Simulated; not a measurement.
{"formula": "BiOCl", "space_group": "P4/nmm", "property": "the electronic and static permittivities, Born charges and optical vibrations at Γ", "method": {"name": "the dielectric response, starting from the crystal as relaxed in HSE06", "program": "our DFT code", "run_in": "HSE06", "as_run": ["Our DFT code calculated the response to a field and the vibrations at Γ by perturbation theory in HSE06, for the relaxed crystal."], "by_quantity": ["birefringence: HSE06, of the electrons alone, at long wavelengths; in size", "refractive index: HSE06, of the electrons alone, at long wavelengths"], "in_general": "Perturbation theory gives the electronic permittivity and, except in most magnets, the Born charges. Where it can't take the ground state's functional, another stands in. Harmonic vibrations give the ions' part. Against measurements, r²SCAN's electronic permittivity was typically 5% off (HSE06's 2%), at worst 31% high or 66% low, and the top frequency 3%. Across 120 crystals, r²SCAN's static permittivity was typically 4% off below 20, and 21% above. Our DFT code gives the electrons' response and force constants. A repeat uses VASP. Our own scripts take slopes where runs give only forces or Berry phases, impose symmetry and sum rules, find the modes, and apply Gonze and Lee's formulas."}, "notes": ["Our DFT code calculated the response to a field and the vibrations at Γ by perturbation theory in HSE06, for the relaxed crystal."], "structure": {"origin_choice": 2, "cell": {"a": 3.869, "c": 7.963}, "sites": [["Bi", "2c", 0.25, 0.25, 0.1574], ["O", "2a", 0.75, 0.25, 0], ["Cl", "2c", 0.25, 0.25, 0.6699]], "relaxed_in": "HSE06", "starting_structure": "a measured one from the Crystallography Open Database"}, "values": {"electronic_permittivity": 4.91, "static_permittivity": 56.7, "refractive_index": 2.215, "birefringence": 0.388, "lowest_optical_vibration_at_Γ_in_cm⁻¹": 62, "highest_vibration_at_Γ_without_the_longitudinal_shift_in_cm⁻¹": 508, "highest_vibration_at_Γ_with_the_longitudinal_shift_in_cm⁻¹": 554}, "notes_on_the_results": {"notes": ["Electronic permittivity ε∞, with the ions held: 5.46 in the plane of a and b and 3.80 along c, with a mean of 4.91. Well below the gap and above the vibrations, the mean gives a refractive index of 2.215, and the birefringence is 0.388, with the lower index for a field along c.", "Born charges in e, as means over directions: Bi +4.61 (principal values +2.92, +5.45 and +5.45), O −2.85 (principal values −3.37, −3.37 and −1.82), Cl −1.75 (principal values −2.08, −2.08 and −1.10).", "Static permittivity, with the ions free and the cell held: 81.4 in the plane of a and b and 7.22 along c, with a mean of 56.7. Of the 51.8 that the ions add to the mean, 46.7 comes from the vibration at 69 cm⁻¹ (kinetic energy 78% Cl and 18% Bi). The polar vibrations' mean frequency, weighted by what each adds and taken over inverse squares, is 73 cm⁻¹.", "Optical vibrations at Γ, without the longitudinal shift, in cm⁻¹: 62 (×2), 69* (×2), 118 (×2), 140, 141*, 194, 283* (×2), 401, 454 (×2), 508*. Those marked * are infrared-active. The lowest one's kinetic energy is 98% Bi, and the highest one's 94% O. With the field that a long polar wave brings, the highest frequency in any direction is 554 cm⁻¹."]}, "run_times": {"this_calculation": ["Our DFT code, HSE06 DFPT Γ-point phonons with their ground state (6 atoms, 72 k-points): 95 s on 16 vCPUs (AMD EPYC).", "Our DFT code, HSE06 single point (6 atoms, 18 k-points): 16 s on 16 vCPUs (AMD EPYC).", "Our DFT code, HSE06 DFPT permittivity and Born charges with their ground state (6 atoms, 18 k-points, 288-point k-mesh for the field's response in a reduced basis, 3×3×3 k-mesh for the exact exchange in that response): 4.5 min on 32 vCPUs (AMD EPYC).", "Together these used 2.9 vCPU-hours."]}}